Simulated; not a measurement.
{"formula": "NaYbF4", "space_group": "P1", "property": "orbital make-up of the electronic states", "method": {"name": "r²SCAN, with Löwdin's projections of the states", "program": "our DFT code", "known_error": "In our tests on 61 crystals, our DFT code and VASP agreed within 0.05 eV on a centre and 1 point on a share nine times in ten, but another choice of orbitals often changes a share by 10 to 60% of itself, and typically moves a centre by 0.1 eV, or by 0.3 for an early metal's d and 0.7 for a metal's p."}, "notes": ["Our DFT code projects the states on free atoms' orbitals, made orthogonal by Löwdin's method, and our own script averages over energy, so counts and shares are approximate.", "A shell's centre is the mean energy of the middle 80% of its filled states, over all its element's atoms, and its marks are the means around their 10% and 90% points. Its count includes its share of the bonds, so a formally empty shell has one too.", "What a shell has below the lowest energy that is counted, as in the 2s bands of N, O and F, is left out, so its count can be short.", "Energies are from the valence-band top, and states are counted down to −12 eV. A shell may have gaps between its marks, so its centre is a mean and needn't be a level. Weight in a distant band can pull a mark far out, and the centre too.", "The shares of the highest filled and the lowest empty state are means over any states that are degenerate with them. Those within 0.3 eV can differ, since a flatter band nearby can outweigh that state.", "The rest of the states lies in shells that aren't named, such as most elements' outer s, or in no orbital, as between the atoms. Most metals' empty p shells aren't projected on, so their neighbours' counts and shares take in part of that weight.", "The d shell of Yb is wide enough to take in part of the neighbours' states, so its weight in the filled states can be too high.", "These states are calculated without spin–orbit coupling, which would split Yb 4f.", "The remaining notes are on the crystal's structure and ground state.", "r²SCAN binds trivalent Yb too weakly, by about 0.6 eV for each Yb atom beyond its usual error, and divalent YbCl₂ by 0.4, in our tests against measurement. It also puts Yb's filled 4f levels too high, which narrows the gap of a compound of divalent Yb or closes it.", "Beside the open 4f shell of trivalent Ce, Eu or Yb, the gap in r²SCAN usually opens at the 4f levels, and was 4 to 8 times too narrow in our tests on five oxides.", "With spin–orbit coupling a gap in r²SCAN is usually too narrow, so it needn't be nearer the real one than the gap without.", "r²SCAN can choose the wrong magnetic order, or give one to a crystal that really has none."], "caution": "The crystal's structure or ground state is in some doubt; see the notes after the results.", "values": {"filled_shells": {"Yb 5d": {"electrons_per_atom": 0.9, "centre_eV": -3.69, "lower_mark_eV": -4.5, "upper_mark_eV": -2.3}, "Yb 4f": {"electrons_per_atom": 13.0, "centre_eV": -1.11, "lower_mark_eV": -2.4, "upper_mark_eV": -0.1}, "F 2p": {"electrons_per_atom": 5.6, "centre_eV": -2.72, "lower_mark_eV": -4.2, "upper_mark_eV": -1.4}}, "shares_within_0.3_eV_of_the_valence_band_top_percent": {"Yb 4f": 94, "F 2p": 5}, "shares_within_0.3_eV_of_the_conduction_band_bottom_percent": {"Yb 4f": 97, "F 2p": 3}, "shares_of_the_highest_filled_state_percent": {"Yb 4f": 91, "F 2p": 8, "the rest": 1}, "shares_of_the_lowest_empty_state_percent": {"Yb 4f": 97, "F 2p": 2}, "other_spins_edge_below_the_valence_band_top_eV": 0.98, "other_spins_edge_above_the_conduction_band_bottom_eV": 5.86, "top_and_bottom_have_opposite_spins": false}, "structure": {"cell": {"a": 5.919, "b": 6.844, "c": 6.847, "alpha": 60.95, "beta": 64.5, "gamma": 64.4}, "sites": [["Na", "1a", 0, 0, 0], ["Na", "1a", -0.0007, 0.4806, 0.4894], ["Na", "1a", 0.6649, 0.4217, 0.2315], ["Yb", "1a", 0.3353, 0.4949, 0.823], ["Yb", "1a", 0.3342, 0.9975, 0.319], ["Yb", "1a", 0.6704, 0.9159, 0.73], ["F", "1a", 0.0897, 0.7339, 0.5525], ["F", "1a", 0.0935, 0.2404, 0.0667], ["F", "1a", 0.3153, 0.8839, 0.7035], ["F", "1a", 0.3137, 0.3772, 0.2008], ["F", "1a", 0.3793, 0.2749, 0.6399], ["F", "1a", 0.3883, 0.819, 0.0927], ["F", "1a", 0.5845, 0.6254, 0.4541], ["F", "1a", 0.6091, 0.1297, 0.9457], ["F", "1a", 0.6931, 0.5424, 0.8245], ["F", "1a", 0.695, 0.0041, 0.3592], ["F", "1a", 0.931, 0.1558, 0.5186], ["F", "1a", 0.9299, 0.7024, 0.9733]], "relaxed_in": "r²SCAN", "starting_structure": "a guess, made by putting other elements into another crystal's structure, and relaxing or resizing it with learned potentials"}, "ground_state": {"method": "r²SCAN", "program": "our DFT code", "energy_above_hull_meV_per_atom": 5, "magnetic_order": "ferromagnetic", "kind_of_order_is_decided_in_this_method": false}, "notes_on_the_results": {"notes": ["The remaining notes are on the crystal's structure and ground state.", "The crystal lies 5 meV per atom above another structure of this formula, one from the Materials Project in space group I4_1/amd.", "The magnetic order is undecided, since the lowest states are too close to rank with confidence."]}, "run_times": {"this_property": ["Our DFT code, r²SCAN single point with density of states (18 atoms, 5×5×5 k-mesh, 1,100-point k-mesh for the density of states, spin-polarised): 23 min on 16 vCPUs (Intel Xeon)."]}}